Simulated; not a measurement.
{"formula": "Sn3PoSe8", "space_group": "R-3m", "property": "electric field gradients and quadrupole couplings", "method": {"name": "r²SCAN+rVV10", "program": "dft", "known_error": "In our tests on 74 crystals, 83 quadrupole couplings of various elements lay typically 10% from the measured ones, and within 25% four times in five, though small ones can be far off."}, "notes": ["The gradients are for atoms at rest. Vzz is the tensor's principal value of largest size. A site's number counts its element's sites in the structure's order.", "Spin–orbit coupling is left out, which can move the gradients at and beside Sn and Po. In our tests it moved some heavy elements' by next to nothing, and Bi's in Bi₂Se₃ by over half.", "We haven't compared a gradient at Po with measurement, so the known error doesn't cover it.", "The remaining notes are on the crystal's structure and ground state.", "Nearly all the compounds of Po from which the hull is built are copies of like elements' compounds, so a missing competing phase is likelier than usual.", "Without spin–orbit coupling, the gap in r²SCAN+rVV10 of a compound of Pb, Bi or Po can be far wider than the real one, as it is in PbTe and Bi₂Te₃."], "structure": {"cell": {"a": 7.766, "c": 18.949}, "sites": [["Sn", "9d", 0.5, 0, 0.5], ["Po", "3b", 0, 0, 0.5], ["Se", "6c", 0, 0, 0.2488], ["Se", "18h", 0.1591, 0.8409, 0.0814]], "relaxed_in": "r²SCAN+rVV10", "starting_structure": "a guess, made by putting other elements into another crystal's structure, with its cell estimated from like compounds, by learned potentials and a fit to DFT's volumes"}, "values": {"sites": {"Sn": {"Vzz_1e21_V_per_m2": 0.55, "asymmetry": 0.53}, "Po": {"Vzz_1e21_V_per_m2": 1.62, "asymmetry": 0.01, "Vzz_axis": "along c"}, "Se1": {"Vzz_1e21_V_per_m2": -12.1, "asymmetry": 0.0}, "Se2": {"Vzz_1e21_V_per_m2": -6.76, "asymmetry": 0.6}}}, "ground_state": {"method": "r²SCAN+rVV10", "program": "dft", "energy_above_hull_meV_per_atom": 12, "magnetic_order": "none"}, "notes_on_the_results": {"notes": ["By Löwdin's projections, Po's p orbital along the axis of Vzz holds 1.00 electrons, and the two across it 1.02 each on average. These counts move charge from anions to cations, so they compare only between sites with like neighbours, and to about 0.03 electron. In our tests an imbalance of under 0.2 electron followed the gradient poorly.", "The remaining notes are on the crystal's structure and ground state.", "The crystal's relaxation began in space group C2/m with 12 atoms in the primitive cell, and ended within 0.03 Å of the higher symmetry of space group R-3m."]}, "run_times": {"this_property": ["r²SCAN+rVV10 single point with electric field gradients (12 atoms, 5×5×5 k-mesh): 18 s on 16 vCPUs (Intel Xeon).", "r²SCAN+rVV10 single point (12 atoms, 5×5×5 k-mesh): 34 s on 16 vCPUs (Intel Xeon).", "Together these used 14 vCPU-minutes."]}}